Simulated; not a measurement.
{"material": "LaPb₃ on diamond(111)", "family": "contacts to diamond", "design": {"semiconductor": "diamond", "face": "(111)", "contact": "LaPb3", "termination": null}, "name": "LaPb₃ on diamond(111)", "semiconductor": "diamond", "semiconductor_face": "(111)", "contact": "LaPb3", "contact_structure": "relaxed from COD 1538830", "contact_space_group": "Pm-3m", "spin": "none, so any magnetic order is left out", "terminating_element": null, "segregated_element": null, "method": "Periodic cells of alternating semiconductor and contact, each with two interfaces and its own orientation of the contact, which takes the strain. The learned potential PET-MAD chose each cell's endings and arrangement. Our DFT code then relaxed all but the semiconductor's middle in r²SCAN (PAW, 480 eV). A barrier joins r²SCAN's Fermi level to the bulk's HSE06 band edges through the electrostatic potential in that middle, with spin–orbit coupling in the valence edge. It and the interface energy are means of the cell's two interfaces. The interface energy is against the bulk semiconductor and the strained contact, whose strain energy is the learned potential's, at the chemical potentials given, which are in the middle of any range that is left free, and against the pure element for any added atoms. That with no reservoir has each cell at the potentials that favour it least, of those that the two crystals allow. A relaxation has settled once its forces are under 0.12 eV/Å and the next step promises under 0.03 eV, or once they are under 0.35 eV/Å and two steps have gained under 0.03 eV.", "check_against_measurements": {"summary": "This method failed its comparison with measurements on such contacts. Against published hole barriers of 38 contacts on bare or terminated diamond, it was 0.62 eV off (root mean square), and 0.31 eV too high on average. The difference between two contacts or terminations was 0.66 eV off, which ties with the 0.67 eV of predicting none. Compounds and interface energies are unchecked. That comparison came before terminated faces were made to keep their order, and a rerun of most of those cases was no better. The calculated gap is 5.30 eV, against a measured 5.47 (as quoted by Baumann and Nemanich, Journal of Applied Physics 83, 2072, 1998). So these values are this method's, and aren't known to be a real contact's.", "properties": {}}, "notes": ["every interface is clean and at 0 K; the search lets the outer 3 to 4 Å of each crystal mix, which for a reactive metal can take up most or all of the contact, as that may be only 11 Å thick", "the search is short and can miss the lowest arrangement, and the barriers have no image lowering or band bending", "the k-mesh is shifted to leave out the zone's centre, so states at a band's very edge aren't sampled; a negative barrier means that the Fermi level lies in the band, and its size is rough", "VASP supplied the band edges' small steps from the k-mesh to the true extrema, and the spin–orbit shift"], "electron_barrier_eV": 3.86, "hole_barrier_eV": 1.43, "hse06_band_gap_eV": 5.3, "interface_energy_J_per_m2": 3.29, "interface_energy_with_no_reservoir_J_per_m2": 3.79, "values_are": "means over the cells", "cells_without_a_result": 0, "barrier_standard_error_eV": 0.1, "barrier_standard_error_is": "from the 0.14 eV by which such a contact's cells usually scatter", "chemical_potentials_against_the_elements_eV": {"C": 0.0, "La": -1.1, "Pb": -0.37}, "cells": [{"contact_face": "(111)", "contact_strains_percent": [-4.8, -4.8], "area_angstrom2": 38.4, "formula": "C140La7Pb13", "electron_barrier_eV": 3.8, "hole_barrier_eV": 1.49, "interface_energy_J_per_m2": 3.23, "k_mesh": [6, 6, 1], "largest_force_eV_per_angstrom": 0.324, "relaxation_settled": true, "thickest_mixed_layer_angstrom": 0.0, "contact_atoms": 20, "contact_atoms_over_3.6_angstrom_from_the_semiconductors": 12, "structure_from_the_learned_potential": {"lattice_angstrom": [[-1.259, 6.541, 0.0], [-5.035, -4.361, 0.0], [-1.173, -3.095, 35.523]], "species": ["Pb", "Pb", "Pb", "La", "Pb", "La", "Pb", "La", "C", "C", "C", "C", "C", "C", "C", "C", "C", "C", "C", "C", "C", "C", "C", "C", "C", "C", "C", "C", "C", "C", "C", "C", "C", "C", "C", "C", "C", "C", "C", "C", "C", "C", "C", "C", "C", "C", "C", "C", "C", "C", "C", "C", "C", "C", "C", "C", "C", "C", "C", "C", "C", "C", "C", "C", "C", "C", "C", "C", "C", "C", "C", "C", "C", "C", "C", "C", "C", "C", "C", "C", "C", "C", "C", "C", "C", "C", "C", "C", "C", "C", "C", "C", "C", "C", "C", "C", "C", "C", "C", "C", "C", "C", "C", "C", "C", "C", "C", "C", "C", "C", "C", "C", "C", "C", "C", "C", "C", "C", "C", "C", "C", "C", "C", "C", "C", "C", "C", "C", "C", "C", "C", "C", "C", "C", "C", "C", "C", "C", "C", "C", "C", "C", "C", "C", "C", "C", "C", "C", "La", "Pb", "La", "Pb", "La", "Pb", "Pb", "Pb", "Pb", "La", "Pb", "Pb"], "cartesian_positions_angstrom": [[-3.691, -2.866, -15.862], [-1.719, 2.651, -15.777], [-1.06, -0.743, -15.79], [-4.148, 0.43, -15.907], [-3.837, 2.094, -12.958], [-0.705, 1.019, -12.792], [-3.217, -1.15, -12.742], [-1.338, 4.308, -12.577], [-1.251, 2.206, -10.538], [-6.297, 2.15, -10.534], [-3.768, 2.182, -10.509], [-2.526, -0.014, -10.525], [-3.786, -2.168, -10.498], [-5.031, -0.0, -10.485], [-2.536, 4.361, -10.461], [-1.265, 0.722, -10.092], [-5.038, 2.9, -10.086], [-3.781, 0.724, -10.07], [-2.511, 2.911, -10.052], [-1.262, 5.079, -10.023], [-5.036, -1.44, -10.032], [-2.517, -1.458, -10.022], [-5.032, 2.903, -8.474], [-1.262, 0.738, -8.472], [-2.519, 2.911, -8.461], [-3.774, 0.729, -8.467], [-2.519, -1.447, -8.458], [-1.262, 5.086, -8.45], [-5.034, -1.465, -8.455], [-5.032, 1.453, -7.966], [-1.258, -0.714, -7.963], [-5.03, -2.916, -7.967], [-2.523, 1.462, -7.968], [-1.254, 3.628, -7.955], [-3.777, -0.729, -7.964], [-3.782, 3.638, -7.967], [-5.028, 1.458, -6.417], [-1.257, -0.728, -6.414], [-2.524, 1.448, -6.419], [-5.036, -2.907, -6.417], [-3.778, -0.715, -6.422], [-1.255, 3.634, -6.41], [-3.776, 3.64, -6.422], [-3.777, -2.172, -5.908], [-1.265, 2.177, -5.912], [-6.291, 2.182, -5.906], [-2.514, 4.358, -5.902], [-3.773, 2.19, -5.9], [-5.035, 0.007, -5.902], [-2.514, -0.0, -5.898], [-3.78, -2.183, -4.364], [-1.259, 2.171, -4.371], [-2.516, 4.357, -4.363], [-6.291, 2.179, -4.366], [-3.777, 2.177, -4.36], [-5.032, 0.002, -4.362], [-2.519, -0.005, -4.359], [-5.042, -1.455, -3.856], [-1.258, 5.086, -3.854], [-3.774, 0.725, -3.849], [-5.035, 2.905, -3.851], [-1.258, 0.72, -3.852], [-2.514, 2.902, -3.856], [-2.516, -1.46, -3.853], [-5.036, -1.454, -2.313], [-1.259, 5.088, -2.313], [-3.777, 0.727, -2.313], [-5.036, 2.907, -2.313], [-1.259, 0.727, -2.313], [-2.518, 2.907, -2.313], [-2.518, -1.454, -2.313], [-3.777, -0.727, -1.799], [-5.036, 1.454, -1.799], [-2.518, 1.454, -1.799], [-3.777, 3.634, -1.799], [-5.036, -2.907, -1.799], [-1.259, 3.634, -1.799], [-1.259, -0.727, -1.799], [-3.777, -0.727, -0.257], [-5.036, 1.454, -0.257], [-2.518, 1.454, -0.257], [-3.777, 3.634, -0.257], [-5.036, -2.907, -0.257], [-1.259, 3.634, -0.257], [-1.259, -0.727, -0.257], [-2.518, 0.0, 0.257], [-3.777, 2.18, 0.257], [-1.259, 2.18, 0.257], [-2.518, 4.361, 0.257], [-3.777, -2.18, 0.257], [-5.036, 0.0, 0.257], [-1.259, 6.541, 0.257], [-2.518, 0.0, 1.799], [-3.777, 2.18, 1.799], [-1.259, 2.18, 1.799], [-2.518, 4.361, 1.799], [-3.777, -2.18, 1.799], [-5.036, 0.0, 1.799], [-1.259, 6.541, 1.799], [-1.259, 0.727, 2.313], [-2.518, 2.907, 2.313], [-5.036, -1.454, 2.313], [-1.259, 5.088, 2.313], [-2.518, -1.454, 2.313], [-3.777, 0.727, 2.313], [-5.036, 2.907, 2.313], [-1.258, 0.722, 3.857], [-2.517, 2.912, 3.853], [-5.04, -1.452, 3.856], [-1.265, 5.089, 3.854], [-2.521, -1.457, 3.853], [-3.781, 0.735, 3.852], [-5.044, 2.909, 3.856], [-3.78, -0.722, 4.366], [-1.262, -0.731, 4.371], [-2.516, 1.457, 4.365], [-5.044, 1.455, 4.368], [-3.78, 3.632, 4.365], [-5.042, -2.905, 4.372], [-1.26, 3.636, 4.363], [-3.782, 3.635, 5.906], [-1.259, -0.727, 5.919], [-3.785, -0.726, 5.91], [-5.05, 1.458, 5.911], [-2.522, 1.46, 5.915], [-1.265, 3.636, 5.909], [-5.039, -2.899, 5.923], [-3.778, -2.178, 6.415], [-2.523, 0.001, 6.404], [-3.787, 2.186, 6.407], [-2.519, 4.358, 6.416], [-5.047, 0.002, 6.41], [-1.264, 2.186, 6.424], [-6.299, 2.188, 6.427], [-3.782, 2.182, 7.973], [-2.526, 0.008, 7.978], [-3.773, -2.166, 7.989], [-5.036, -0.002, 8.002], [-2.53, 4.369, 8.015], [-1.269, 6.542, 8.039], [-1.266, 2.183, 8.041], [-3.79, 0.741, 8.408], [-2.521, -1.45, 8.432], [-5.032, 2.926, 8.445], [-2.533, 2.912, 8.465], [-1.261, 5.081, 8.464], [-5.018, -1.445, 8.492], [-1.286, 0.716, 8.488], [-3.247, -0.331, 10.541], [-3.862, 2.922, 10.693], [-0.729, 1.834, 10.751], [-1.376, 5.082, 10.89], [-2.88, 4.471, 13.855], [-2.359, 1.205, 13.756], [-5.498, 2.394, 13.788], [-4.781, -0.926, 13.77], [-1.087, -0.168, 16.743], [-4.219, 0.921, 16.738], [-3.624, -2.347, 16.653], [-1.731, 3.116, 16.81]]}, "structure_relaxed_in_r2scan": {"lattice_angstrom": [[-1.259, 6.541, 0.0], [-5.035, -4.361, 0.0], [-1.255, -3.107, 35.705]], "species": ["Pb", "Pb", "Pb", "La", "Pb", "La", "Pb", "La", "C", "C", "C", "C", "C", "C", "C", "C", "C", "C", "C", "C", "C", "C", "C", "C", "C", "C", "C", "C", "C", "C", "C", "C", "C", "C", "C", "C", "C", "C", "C", "C", "C", "C", "C", "C", "C", "C", "C", "C", "C", "C", "C", "C", "C", "C", "C", "C", "C", "C", "C", "C", "C", "C", "C", "C", "C", "C", "C", "C", "C", "C", "C", "C", "C", "C", "C", "C", "C", "C", "C", "C", "C", "C", "C", "C", "C", "C", "C", "C", "C", "C", "C", "C", "C", "C", "C", "C", "C", "C", "C", "C", "C", "C", "C", "C", "C", "C", "C", "C", "C", "C", "C", "C", "C", "C", "C", "C", "C", "C", "C", "C", "C", "C", "C", "C", "C", "C", "C", "C", "C", "C", "C", "C", "C", "C", "C", "C", "C", "C", "C", "C", "C", "C", "C", "C", "C", "C", "C", "C", "La", "Pb", "La", "Pb", "La", "Pb", "Pb", "Pb", "Pb", "La", "Pb", "Pb"], "cartesian_positions_angstrom": [[-3.613, -2.91, -15.945], [-1.714, 2.566, -15.844], [-1.049, -0.762, -15.915], [-4.173, 0.342, -15.912], [-3.841, 2.081, -12.973], [-0.738, 0.97, -12.752], [-3.186, -1.259, -12.822], [-1.298, 4.269, -12.557], [-1.268, 2.211, -10.539], [-6.298, 2.146, -10.534], [-3.782, 2.183, -10.529], [-2.529, -0.009, -10.515], [-3.792, -2.173, -10.5], [-5.037, 0.005, -10.459], [-2.543, 4.359, -10.445], [-1.271, 0.723, -10.098], [-5.044, 2.899, -10.096], [-3.78, 0.733, -10.08], [-2.532, 2.907, -10.058], [-1.27, 5.082, -10.03], [-5.044, -1.447, -10.051], [-2.526, -1.454, -10.037], [-5.034, 2.908, -8.487], [-1.258, 0.729, -8.483], [-2.522, 2.902, -8.467], [-3.775, 0.729, -8.48], [-2.526, -1.448, -8.462], [-1.262, 5.09, -8.454], [-5.038, -1.453, -8.461], [-5.032, 1.457, -7.974], [-1.264, -0.724, -7.97], [-5.033, -2.91, -7.985], [-2.518, 1.451, -7.976], [-1.266, 3.634, -7.971], [-3.781, -0.723, -7.964], [-3.778, 3.634, -7.974], [-5.041, 1.452, -6.422], [-1.262, -0.72, -6.42], [-2.519, 1.454, -6.421], [-5.039, -2.91, -6.43], [-3.78, -0.729, -6.419], [-1.259, 3.634, -6.422], [-3.776, 3.63, -6.425], [-3.778, -2.187, -5.911], [-1.259, 2.18, -5.911], [-6.296, 2.182, -5.906], [-2.518, 4.364, -5.916], [-3.782, 2.177, -5.91], [-5.036, -0.001, -5.905], [-2.523, 0.002, -5.911], [-3.778, -2.178, -4.367], [-1.264, 2.18, -4.367], [-2.519, 4.366, -4.372], [-6.292, 2.178, -4.362], [-3.776, 2.183, -4.367], [-5.034, 0.0, -4.363], [-2.516, 0.004, -4.369], [-5.04, -1.455, -3.855], [-1.258, 5.085, -3.854], [-3.774, 0.729, -3.854], [-5.035, 2.909, -3.854], [-1.256, 0.727, -3.855], [-2.518, 2.913, -3.855], [-2.518, -1.45, -3.856], [-5.036, -1.454, -2.313], [-1.259, 5.088, -2.313], [-3.777, 0.727, -2.313], [-5.036, 2.907, -2.313], [-1.259, 0.727, -2.313], [-2.518, 2.907, -2.313], [-2.518, -1.454, -2.313], [-3.777, -0.727, -1.799], [-5.036, 1.454, -1.799], [-2.518, 1.454, -1.799], [-3.777, 3.634, -1.799], [-5.036, -2.907, -1.799], [-1.259, 3.634, -1.799], [-1.259, -0.727, -1.799], [-3.777, -0.727, -0.257], [-5.036, 1.454, -0.257], [-2.518, 1.454, -0.257], [-3.777, 3.634, -0.257], [-5.036, -2.907, -0.257], [-1.259, 3.634, -0.257], [-1.259, -0.727, -0.257], [-2.518, 0.0, 0.257], [-3.777, 2.18, 0.257], [-1.259, 2.18, 0.257], [-2.518, 4.361, 0.257], [-3.777, -2.18, 0.257], [-5.036, 0.0, 0.257], [-1.259, 6.541, 0.257], [-2.518, 0.0, 1.799], [-3.777, 2.18, 1.799], [-1.259, 2.18, 1.799], [-2.518, 4.361, 1.799], [-3.777, -2.18, 1.799], [-5.036, 0.0, 1.799], [-1.259, 6.541, 1.799], [-1.259, 0.727, 2.313], [-2.518, 2.907, 2.313], [-5.036, -1.454, 2.313], [-1.259, 5.088, 2.313], [-2.518, -1.454, 2.313], [-3.777, 0.727, 2.313], [-5.036, 2.907, 2.313], [-1.259, 0.72, 3.857], [-2.517, 2.912, 3.853], [-5.035, -1.457, 3.857], [-1.255, 5.089, 3.855], [-2.522, -1.452, 3.854], [-3.77, 0.726, 3.86], [-5.039, 2.908, 3.856], [-3.78, -0.728, 4.366], [-1.257, -0.734, 4.371], [-2.51, 1.46, 4.363], [-5.033, 1.453, 4.366], [-3.778, 3.635, 4.365], [-5.04, -2.91, 4.37], [-1.258, 3.634, 4.364], [-3.775, 3.642, 5.91], [-1.258, -0.733, 5.924], [-3.783, -0.73, 5.913], [-5.034, 1.46, 5.914], [-2.51, 1.454, 5.916], [-1.255, 3.633, 5.916], [-5.041, -2.912, 5.924], [-3.782, -2.185, 6.409], [-2.524, -0.005, 6.403], [-3.769, 2.187, 6.408], [-2.51, 4.352, 6.425], [-5.04, 0.004, 6.411], [-1.253, 2.184, 6.43], [-6.294, 2.179, 6.43], [-3.773, 2.185, 7.981], [-2.523, 0.002, 7.986], [-3.771, -2.174, 7.998], [-5.034, 0.007, 8.004], [-2.514, 4.364, 8.018], [-1.263, 6.539, 8.038], [-1.26, 2.18, 8.047], [-3.785, 0.742, 8.39], [-2.513, -1.454, 8.415], [-5.028, 2.918, 8.446], [-2.523, 2.908, 8.462], [-1.255, 5.086, 8.468], [-5.008, -1.435, 8.484], [-1.281, 0.706, 8.478], [-3.258, -0.338, 10.531], [-3.927, 2.924, 10.734], [-0.806, 1.858, 10.703], [-1.395, 5.116, 10.893], [-2.935, 4.548, 13.886], [-2.359, 1.254, 13.827], [-5.518, 2.414, 13.85], [-4.848, -0.894, 13.861], [-1.063, -0.212, 16.845], [-4.18, 0.91, 16.799], [-3.627, -2.372, 16.759], [-1.714, 3.101, 16.893]]}}, {"contact_face": "(111)", "contact_strains_percent": [-4.8, -4.8], "area_angstrom2": 38.4, "formula": "C140La6Pb13", "electron_barrier_eV": 3.92, "hole_barrier_eV": 1.37, "interface_energy_J_per_m2": 3.35, "k_mesh": [6, 6, 1], "largest_force_eV_per_angstrom": 0.265, "relaxation_settled": true, "thickest_mixed_layer_angstrom": 0.0, "contact_atoms": 19, "contact_atoms_over_3.6_angstrom_from_the_semiconductors": 12, "structure_from_the_learned_potential": {"lattice_angstrom": [[-1.259, 6.541, 0.0], [-5.035, -4.361, 0.0], [0.443, -1.057, 35.478]], "species": ["Pb", "La", "Pb", "Pb", "Pb", "La", "La", "C", "C", "C", "C", "C", "C", "C", "C", "C", "C", "C", "C", "C", "C", "C", "C", "C", "C", "C", "C", "C", "C", "C", "C", "C", "C", "C", "C", "C", "C", "C", "C", "C", "C", "C", "C", "C", "C", "C", "C", "C", "C", "C", "C", "C", "C", "C", "C", "C", "C", "C", "C", "C", "C", "C", "C", "C", "C", "C", "C", "C", "C", "C", "C", "C", "C", "C", "C", "C", "C", "C", "C", "C", "C", "C", "C", "C", "C", "C", "C", "C", "C", "C", "C", "C", "C", "C", "C", "C", "C", "C", "C", "C", "C", "C", "C", "C", "C", "C", "C", "C", "C", "C", "C", "C", "C", "C", "C", "C", "C", "C", "C", "C", "C", "C", "C", "C", "C", "C", "C", "C", "C", "C", "C", "C", "C", "C", "C", "C", "C", "C", "C", "C", "C", "C", "C", "C", "C", "C", "C", "Pb", "Pb", "La", "Pb", "La", "Pb", "Pb", "Pb", "La", "Pb", "Pb", "Pb"], "cartesian_positions_angstrom": [[-3.054, 1.564, -15.679], [-4.892, -3.682, -15.907], [-5.523, -0.447, -15.599], [-2.301, -1.627, -15.584], [-4.812, -3.949, -12.76], [-2.317, 3.099, -12.68], [-3.623, -0.496, -12.569], [-5.054, -0.004, -10.54], [-3.781, 2.179, -10.544], [-2.527, 4.372, -10.52], [-3.789, -2.186, -10.511], [-1.258, 2.179, -10.507], [-5.03, -4.354, -10.505], [-2.502, 0.011, -10.486], [-5.047, -1.454, -10.063], [-1.261, 5.088, -10.065], [-2.518, -1.455, -10.064], [-3.779, 0.734, -10.071], [-2.523, 2.903, -10.05], [-5.031, 2.91, -10.046], [-1.255, 0.733, -10.042], [-2.52, 2.907, -8.464], [-1.262, 5.088, -8.471], [-5.026, -1.449, -8.464], [-2.524, -1.46, -8.462], [-1.249, 0.726, -8.466], [-5.033, 2.91, -8.466], [-3.774, 0.728, -8.471], [-1.256, 3.633, -7.97], [-2.51, 1.451, -7.969], [-1.262, -0.729, -7.966], [-3.773, -0.723, -7.965], [-3.778, 3.63, -7.962], [-5.034, 1.454, -7.977], [-5.034, -2.902, -7.962], [-1.256, 3.634, -6.419], [-2.521, 1.449, -6.42], [-1.254, -0.73, -6.418], [-3.776, -0.738, -6.416], [-5.038, 1.449, -6.43], [-3.77, 3.627, -6.416], [-5.03, -2.906, -6.419], [-3.771, -2.19, -5.9], [-2.518, -0.007, -5.91], [-2.515, 4.358, -5.905], [-1.259, 2.178, -5.914], [0.006, -0.0, -5.911], [-3.782, 2.173, -5.91], [-5.031, -0.001, -5.911], [-3.769, -2.184, -4.36], [-2.515, -0.002, -4.368], [-2.512, 4.359, -4.363], [-5.035, -0.003, -4.368], [-0.006, 0.003, -4.369], [-3.779, 2.176, -4.367], [-1.256, 2.186, -4.37], [-5.028, -1.457, -3.854], [-1.255, 5.091, -3.854], [-3.775, 0.722, -3.854], [-5.037, 2.902, -3.853], [-1.261, 0.733, -3.852], [-2.52, 2.903, -3.853], [-2.512, -1.455, -3.852], [-5.036, -1.454, -2.313], [-1.259, 5.088, -2.313], [-3.777, 0.727, -2.313], [-5.036, 2.907, -2.313], [-1.259, 0.727, -2.313], [-2.518, 2.907, -2.313], [-2.518, -1.454, -2.313], [-3.777, -0.727, -1.799], [-5.036, 1.454, -1.799], [-2.518, 1.454, -1.799], [-3.777, 3.634, -1.799], [-5.036, -2.907, -1.799], [-1.259, 3.634, -1.799], [-1.259, -0.727, -1.799], [-3.777, -0.727, -0.257], [-5.036, 1.454, -0.257], [-2.518, 1.454, -0.257], [-3.777, 3.634, -0.257], [-5.036, -2.907, -0.257], [-1.259, 3.634, -0.257], [-1.259, -0.727, -0.257], [-2.518, 0.0, 0.257], [-3.777, 2.18, 0.257], [-1.259, 2.18, 0.257], [-2.518, 4.361, 0.257], [-3.777, -2.18, 0.257], [-5.036, 0.0, 0.257], [-1.259, 6.541, 0.257], [-2.518, 0.0, 1.799], [-3.777, 2.18, 1.799], [-1.259, 2.18, 1.799], [-2.518, 4.361, 1.799], [-3.777, -2.18, 1.799], [-5.036, 0.0, 1.799], [-1.259, 6.541, 1.799], [-1.259, 0.727, 2.313], [-2.518, 2.907, 2.313], [-5.036, -1.454, 2.313], [-1.259, 5.088, 2.313], [-2.518, -1.454, 2.313], [-3.777, 0.727, 2.313], [-5.036, 2.907, 2.313], [-1.259, 0.73, 3.852], [-2.513, 2.903, 3.854], [-5.037, -1.451, 3.855], [-1.261, 5.09, 3.855], [-2.518, -1.456, 3.853], [-3.774, 0.726, 3.855], [-5.038, 2.908, 3.855], [-1.262, -0.723, 4.364], [-3.775, 3.629, 4.363], [-3.775, -0.728, 4.365], [-5.038, -2.904, 4.367], [-1.258, 3.636, 4.368], [-5.034, 1.452, 4.361], [-2.517, 1.452, 4.373], [-3.781, 3.63, 5.908], [-1.259, -0.726, 5.909], [-3.776, -0.728, 5.912], [-1.258, 3.639, 5.915], [-5.037, -2.905, 5.919], [-2.513, 1.453, 5.92], [-5.041, 1.45, 5.912], [-2.521, 4.363, 6.4], [-3.779, 2.174, 6.408], [-0.004, 0.004, 6.414], [-3.78, -2.18, 6.415], [-5.028, -0.001, 6.42], [-2.518, -0.004, 6.417], [-1.258, 2.185, 6.425], [-2.51, 4.367, 7.958], [-3.779, 2.187, 7.995], [-2.52, -0.014, 8.002], [-3.777, -2.196, 8.01], [-5.036, -0.002, 8.02], [-6.298, 2.178, 8.026], [-1.27, 2.186, 8.038], [-2.533, 2.93, 8.435], [-2.513, -1.476, 8.438], [-3.769, 0.734, 8.465], [-1.262, 5.081, 8.454], [-5.032, 2.899, 8.466], [-1.272, 0.723, 8.476], [-5.034, -1.46, 8.48], [-3.179, 3.981, 10.608], [-2.58, 0.794, 10.698], [-5.77, 1.848, 10.73], [-5.044, -1.422, 10.838], [-3.164, -1.129, 13.514], [-3.828, 2.133, 13.866], [-1.283, 4.322, 13.883], [-0.652, 1.051, 13.907], [-1.927, 2.506, 16.947], [-4.426, 0.31, 16.686], [-1.32, -0.768, 16.7], [-3.795, -2.901, 16.728]]}, "structure_relaxed_in_r2scan": {"lattice_angstrom": [[-1.259, 6.541, 0.0], [-5.035, -4.361, 0.0], [0.396, -0.315, 35.549]], "species": ["Pb", "La", "Pb", "Pb", "Pb", "La", "La", "C", "C", "C", "C", "C", "C", "C", "C", "C", "C", "C", "C", "C", "C", "C", "C", "C", "C", "C", "C", "C", "C", "C", "C", "C", "C", "C", "C", "C", "C", "C", "C", "C", "C", "C", "C", "C", "C", "C", "C", "C", "C", "C", "C", "C", "C", "C", "C", "C", "C", "C", "C", "C", "C", "C", "C", "C", "C", "C", "C", "C", "C", "C", "C", "C", "C", "C", "C", "C", "C", "C", "C", "C", "C", "C", "C", "C", "C", "C", "C", "C", "C", "C", "C", "C", "C", "C", "C", "C", "C", "C", "C", "C", "C", "C", "C", "C", "C", "C", "C", "C", "C", "C", "C", "C", "C", "C", "C", "C", "C", "C", "C", "C", "C", "C", "C", "C", "C", "C", "C", "C", "C", "C", "C", "C", "C", "C", "C", "C", "C", "C", "C", "C", "C", "C", "C", "C", "C", "C", "C", "Pb", "Pb", "La", "Pb", "La", "Pb", "Pb", "Pb", "La", "Pb", "Pb", "Pb"], "cartesian_positions_angstrom": [[-3.051, 1.286, -15.693], [-4.958, -4.222, -15.924], [-5.529, -0.925, -15.817], [-2.475, -1.997, -15.821], [-5.055, -4.151, -12.731], [-2.448, 3.024, -12.625], [-3.697, -0.61, -12.567], [-5.046, -0.001, -10.519], [-3.777, 2.172, -10.535], [-2.522, 4.375, -10.518], [-3.775, -2.188, -10.493], [-1.258, 2.171, -10.513], [-5.036, -4.354, -10.503], [-2.506, 0.009, -10.48], [-5.04, -1.46, -10.088], [-1.262, 5.088, -10.076], [-2.516, -1.453, -10.075], [-3.777, 0.729, -10.069], [-2.519, 2.906, -10.051], [-5.029, 2.905, -10.063], [-1.258, 0.732, -10.046], [-2.518, 2.91, -8.471], [-1.26, 5.087, -8.488], [-5.04, -1.452, -8.463], [-2.524, -1.452, -8.458], [-1.261, 0.728, -8.475], [-5.033, 2.906, -8.478], [-3.778, 0.724, -8.469], [-1.264, 3.639, -7.974], [-2.516, 1.454, -7.975], [-1.257, -0.725, -7.974], [-3.781, -0.725, -7.975], [-3.778, 3.63, -7.973], [-5.037, 1.45, -7.976], [-5.034, -2.908, -7.975], [-1.259, 3.639, -6.422], [-2.517, 1.46, -6.428], [-1.262, -0.722, -6.426], [-3.776, -0.724, -6.419], [-5.035, 1.458, -6.426], [-3.776, 3.638, -6.422], [-5.034, -2.904, -6.424], [-3.776, -2.178, -5.911], [-2.518, 0.008, -5.909], [-2.519, 4.367, -5.912], [-1.257, 2.185, -5.912], [-0.0, 0.001, -5.911], [-3.775, 2.182, -5.914], [-5.036, 0.005, -5.911], [-3.775, -2.18, -4.367], [-2.518, -0.001, -4.366], [-2.519, 4.356, -4.369], [-5.037, -0.001, -4.367], [-0.003, -0.0, -4.367], [-3.782, 2.178, -4.371], [-1.259, 2.184, -4.368], [-5.033, -1.454, -3.853], [-1.262, 5.086, -3.856], [-3.777, 0.724, -3.855], [-5.037, 2.906, -3.855], [-1.26, 0.73, -3.855], [-2.522, 2.903, -3.855], [-2.517, -1.454, -3.854], [-5.036, -1.454, -2.313], [-1.259, 5.088, -2.313], [-3.777, 0.727, -2.313], [-5.036, 2.907, -2.313], [-1.259, 0.727, -2.313], [-2.518, 2.907, -2.313], [-2.518, -1.454, -2.313], [-3.777, -0.727, -1.799], [-5.036, 1.454, -1.799], [-2.518, 1.454, -1.799], [-3.777, 3.634, -1.799], [-5.036, -2.907, -1.799], [-1.259, 3.634, -1.799], [-1.259, -0.727, -1.799], [-3.777, -0.727, -0.257], [-5.036, 1.454, -0.257], [-2.518, 1.454, -0.257], [-3.777, 3.634, -0.257], [-5.036, -2.907, -0.257], [-1.259, 3.634, -0.257], [-1.259, -0.727, -0.257], [-2.518, 0.0, 0.257], [-3.777, 2.18, 0.257], [-1.259, 2.18, 0.257], [-2.518, 4.361, 0.257], [-3.777, -2.18, 0.257], [-5.036, 0.0, 0.257], [-1.259, 6.541, 0.257], [-2.518, 0.0, 1.799], [-3.777, 2.18, 1.799], [-1.259, 2.18, 1.799], [-2.518, 4.361, 1.799], [-3.777, -2.18, 1.799], [-5.036, 0.0, 1.799], [-1.259, 6.541, 1.799], [-1.259, 0.727, 2.313], [-2.518, 2.907, 2.313], [-5.036, -1.454, 2.313], [-1.259, 5.088, 2.313], [-2.518, -1.454, 2.313], [-3.777, 0.727, 2.313], [-5.036, 2.907, 2.313], [-1.258, 0.727, 3.857], [-2.517, 2.907, 3.855], [-5.035, -1.454, 3.856], [-1.26, 5.087, 3.855], [-2.519, -1.454, 3.855], [-3.776, 0.726, 3.857], [-5.037, 2.906, 3.856], [-1.259, -0.726, 4.364], [-3.777, 3.632, 4.363], [-3.775, -0.727, 4.371], [-5.036, -2.908, 4.37], [-1.256, 3.632, 4.368], [-5.037, 1.452, 4.368], [-2.517, 1.454, 4.37], [-3.78, 3.631, 5.909], [-1.258, -0.727, 5.913], [-3.776, -0.725, 5.921], [-1.252, 3.632, 5.917], [-5.037, -2.906, 5.925], [-2.514, 1.452, 5.924], [-5.032, 1.448, 5.922], [-2.514, 4.358, 6.398], [-3.776, 2.176, 6.416], [0.005, -0.002, 6.406], [-3.782, -2.177, 6.423], [-5.029, -0.0, 6.431], [-2.515, -0.004, 6.428], [-1.258, 2.18, 6.428], [-2.517, 4.361, 7.952], [-3.779, 2.181, 8.014], [-2.514, -0.004, 8.019], [-3.785, -2.183, 8.007], [-5.037, 0.003, 8.036], [-6.3, 2.18, 8.032], [-1.263, 2.18, 8.043], [-2.532, 2.921, 8.41], [-2.513, -1.472, 8.441], [-3.769, 0.735, 8.476], [-1.275, 5.072, 8.427], [-5.031, 2.912, 8.444], [-1.263, 0.722, 8.464], [-5.042, -1.451, 8.483], [-3.375, 4.042, 10.603], [-2.83, 0.827, 10.866], [-5.984, 1.926, 10.64], [-5.199, -1.389, 10.884], [-3.34, -1.057, 13.75], [-3.997, 2.242, 13.792], [-1.441, 4.475, 13.901], [-0.811, 1.137, 13.794], [-2.047, 2.639, 16.822], [-4.539, 0.515, 16.748], [-1.388, -0.578, 16.731], [-3.887, -2.667, 16.854]]}}], "notes_on_the_results": {"notes": ["the search could add or remove atoms at the chemical potentials given, as if from a reservoir, and the interface energy includes what that gained; had the two crystals been their only source, with pure elements left over, the same cells would give 3.79 J/m², or less if those elements reacted in turn"]}, "run_times": ["structure search with the learned potential PET-MAD, 2 runs (159 to 160 atoms): 700 to 733 s each on 16 vCPUs (Intel Xeon).", "r²SCAN relaxation in our DFT code, 2 runs (159 to 160 atoms): 278 to 367 s each on 16 vCPUs (Intel Xeon).", "r²SCAN single point in our DFT code (160 atoms): 529 s on 16 vCPUs (Intel Xeon).", "r²SCAN single point in our DFT code (159 atoms): 199 s on 16 vCPUs (Intel Xeon)."]}